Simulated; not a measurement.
{"film": "amorphous In₂O₃", "defect": "one H in an oxygen vacancy", "method": "Plane-wave PAW DFT in VASP 6.6.1, with the potentials In_d, Ga_d_GW, Zn, O and H, at 450 eV, in a periodic amorphous cell of about 72 metal atoms, made self-consistent at the one k-point (¼, ¼, ¼). Each run begins with a rough one in PBEsol, which in a charged cell gives a BRMIX warning, as it starts from neutral atoms. Every run is a single point at a structure that r²SCAN relaxed in our DFT code, in a cell that a learned potential had quenched. A defect's structure is a minimum from a search about one site. It needn't be the lowest there, nor its charge the stable one. The cell has one defect for about 100 O, and a uniform background cancels any charge. Its O are matched to the perfect film's by the least movement, which also names any vacant site, and a distance from the defect is from the nearest of that site and its H. r²SCAN and LAK are meta-GGAs, and HSE06 is a screened hybrid. A shift is a core electron's binding energy, as XPS sees it, less its element's mean in the perfect cell. An initial-state shift has no hole, and is that of the depth of r²SCAN's 1s level, for the metals too. A shift with the hole comes from the cost in total energy of taking an electron from one atom's O 1s, In 3d, Ga 2p or Zn 2p shell and out of the cell, while the valence electrons relax, without spin, and the atoms and the other core electrons are held. That cost less the 1s level's depth is set against its mean over eight O, or two atoms of that metal, drawn at random from the perfect cell, and the difference is added to the initial-state shift. A defect's cell is aligned with the perfect one on the levels of the half of the atoms that lie furthest from the defect. The atoms described are any hydroxyl's O, the nearest metal to any H on metal and, where electrons are trapped, the nearby metal or pair of metals whose spheres gain most s electrons in r²SCAN. Beside an H, those must also match the metals that hold the electrons in our DFT code. If that leaves no O or no metal, the most changed one is added, which is that within 4 Å whose 1s level the defect moves most, up or down. In, Ga and Zn count as bonded to O within 2.65, 2.35 and 2.5 Å, and to H within 2.45, 2.2 and 2.25, and H to O within 1.3.", "film's_making": "The film is modelled by 7 cubic, periodic and stoichiometric cells of 180 atoms, with no surface and no hydrogen of their own. A learned potential cooled each from a melt, at 30 K/ps from 1,900 to 700 K, at no pressure. Most compositions were cooled more slowly, but those like this one then tend to crystallise. 5 more of this film's cells were dropped for beginning to crystallise. r²SCAN relaxed the cells to zero pressure, though a cube keeps a shear stress of about 1 GPa, and aged them: it put a vacancy (neutral, and +2) or a proton at each O, or a hydride beside each metal atom, relaxed, undid that and relaxed again, and kept any form that was over 0.04 eV lower with no O–O or metal–metal bond. A wider search can still find lower ones. A sputtered or ALD film isn't made so, and its structure may differ.", "known_errors": "An initial-state shift can have the wrong sign beside a defect: in our first 450 or so defects, r²SCAN's hole added 0.4 to 1.0 eV at a hydroxyl, and took 0.3 to 1.0 eV from a metal with trapped electrons, 0.2 ± 0.1 from a hydride's metal and 0.1 ± 0.2 from an O beside a vacancy. Beside a charged defect that was alone, with no free carriers, the shifts would be roughly 0.2 eV higher for each positive charge and lower for each negative one, which can be 100% of them, and that isn't added. The few drawn atoms leave the zero of the shifts with a hole unsure by about 0.04 eV, or 8% of a shift of 0.5 eV. In five defects' cells, a cutoff of 600 eV or four k-points moved r²SCAN's shifts by at most 0.01 eV, or 2% of their mean size. Between gases, such shifts were within about 5% of those of PySCF with all electrons, though each metal had only two or three gases. No larger cell was tried, and no second code has repeated a film.", "lab_check": "Against hydroxyls' measured O 1s shifts in eight crystalline hydroxides and oxyhydroxides, r²SCAN's were 14% (0.16 eV) off on average, mostly too small, which passes our bar of 25%. LAK's and HSE06's were 12% off. In amorphous InGaZnO₄, ZnGa₂O₄ and ZnAl₂O₄, seven separations of O 1s from a metal's line, less the same in that metal's own oxide, were 92% (0.23 eV) off in r²SCAN, which misses that bar, though the sources themselves scatter by 0.1 to 0.3 eV. The shifts of metal–metal bonds in GaSe and InSe had the right sign and were 33% too small, but are too few for a test. No shift at a vacancy or a hydride was checked.", "series": "XPS shifts: single H atoms in oxygen vacancies in amorphous In₂O₃", "cell": {"name": "cell 6, site 162", "atoms_with_no_defect": "In72 O108", "side_Å": 13.45, "film's_density_g/cm³": 6.77}, "charge": "+1", "hydrogen_is": "H on metal", "metals_about_the_vacant_site_in_the_perfect_film": "In4", "atoms_within_4_Å_of_the_defect_or_described_below,_by_their_numbers_in_this_cell,_xyz_in_Å": "the vacant site: 0.04 0.22 0.25; H 179: 0.00 0.00 0.00; In 53: 1.31 -0.48 -1.17; In 18: -1.66 0.45 -1.25; In 17: -1.20 -1.25 1.64; O 157: 2.70 0.68 0.07; O 105: -2.40 -1.36 -0.14; In 40: 1.75 1.82 1.81; O 151: -0.61 -0.71 -2.66; O 100: 0.61 -2.17 1.75; O 122: 1.11 0.29 3.11; O 90: -2.44 1.99 -0.07; O 124: -0.66 2.14 -2.17; O 112: -2.00 0.36 2.62; O 162: -0.11 2.53 2.37; O 132: 1.81 0.26 -3.03; O 120: 2.03 -2.29 -1.83; O 144: -0.34 -3.71 -0.42; O 136: 2.06 3.57 0.45; In 50: -0.58 1.23 4.02", "atoms": [{"line": "O 1s of atom 100", "is": "the most changed O within 4 Å", "neighbours_(and_how_many_O_each_metal_has)": "In at 2.04 Å (4 O), In at 2.10 Å (5 O), In at 2.10 Å (6 O)", "from_the_defect_Å": 2.86, "in_the_perfect_film": "In at 2.05 Å (5 O), In at 2.07 Å (5 O), In at 2.09 Å (6 O)", "moved_from_there_Å": 0.18, "initial-state_shift_in_r²SCAN_eV": -0.04, "of_which_the_change_from_the_perfect_film_eV": 0.45, "shift_with_the_hole_eV": {"r²SCAN": -0.04, "LAK": -0.05, "HSE06": -0.05}}, {"line": "In 3d of atom 53", "is": "the nearest metal to an H on metal", "neighbours": "O at 2.05, 2.06, 2.19 and 2.45 Å; H at 1.83 Å; nearest metal In at 3.12 Å", "from_the_defect_Å": 1.83, "in_the_perfect_film": "O at 2.06, 2.06, 2.06, 2.21 and 2.36 Å; nearest metal In at 3.10 Å", "moved_from_there_Å": 0.03, "initial-state_shift_in_r²SCAN_eV": 0.85, "of_which_the_change_from_the_perfect_film_eV": 0.5, "shift_with_the_hole_eV": {"r²SCAN": 0.65, "LAK": 0.64, "HSE06": 0.69}}], "other_atoms_within_4_Å": {"columns": "the atom (and its neighbours), its distance from the defect in Å, its initial-state shift in r²SCAN, and the change in that from the perfect film, in eV", "rows": ["In 18 (5 O and 1 H, was 6 O) 2.13 0.34 0.27", "In 17 (4 O and 1 H, was 5 O) 2.37 0.35 0.48", "O 157 (In4) 2.71 0.88 0.14", "O 105 (In4) 2.76 0.79 0.33", "In 40 (5 O, was 6 O) 2.81 0.05 0.08", "O 151 (In4) 2.82 -0.12 0.14", "O 122 (In3) 3.05 -0.56 0.07", "O 90 (In3, was In4) 3.06 0.17 -0.12", "O 124 (In4) 3.12 0.24 0.05", "O 112 (In4) 3.13 -0.10 0.23", "O 162 (In3) 3.14 -0.55 0.14", "O 132 (In4) 3.54 -0.09 0.07", "O 120 (In4) 3.57 0.44 -0.04", "O 144 (In3) 3.75 0.00 -0.04", "O 136 (In4) 3.92 0.41 0.03", "In 50 (6 O) 3.95 -0.41 0.16"]}, "initial-state_shifts_in_r²SCAN_of_the_cell's_107_O": {"mean_change_from_the_perfect_film_of_the_13_within_4_Å_eV": 0.11, "greatest_eV": {"here": 0.88, "at_the_same_sites_in_the_perfect_film": 0.74}, "number_over_+0.8_eV": {"here": 2, "at_the_same_sites_in_the_perfect_film": 0}}, "rough_addition_to_the_shifts_beside_the_defect_if_it_were_alone,_with_no_background_or_free_carriers,_as_a_point_charge_in_the_film's_calculated_static_permittivity_eV": 0.16, "mean_seconds_for_one_hole_on_16_vCPUs,_with_the_last_two_starting_from_r²SCAN's_orbitals": {"the start in PBEsol": 258, "r²SCAN": 414, "LAK": 569, "HSE06": 2096}, "run_times": ["r²SCAN ground state, with core levels and field gradients, in VASP, 2 runs (180 atoms): 550 to 696 s each on 16 vCPUs (AMD EPYC).", "single points with a core hole in r²SCAN, then LAK, then HSE06, in VASP, 2 runs (180 atoms): 2,866 to 3,813 s each on 16 vCPUs (AMD EPYC).", "LAK ground state, with core levels and field gradients, in VASP (180 atoms): 684 s on 16 vCPUs (Intel Xeon).", "HSE06 ground state, with core levels and field gradients, in VASP (180 atoms): 3,237 s on 16 vCPUs (AMD EPYC)."]}